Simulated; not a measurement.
{"formula": "MnN2S2", "space_group": "P-1", "property": "magnetic ordering temperature, exchange couplings and magnons", "method": {"name": "r²SCAN+rVV10 fit to collinear orders' energies, with a classical Monte Carlo", "program": "The DFT code and UppASD 6.0.2", "known_error": "On insulators in our tests, it came within a quarter of the measured ordering temperature for 8 of 17, and was mostly too high."}, "notes": ["These values belong to the calculated collinear order, which may well not be the real one, and another order would have others.", "The couplings are from the energies of collinear orders, with the relaxed crystal held. 23 runs were made, in cells of up to 60 atoms. The k-meshes have 64 to 176 points.", "The Curie–Weiss temperature is much rougher than an ordering temperature, and can have the wrong sign where couplings compete.", "A coupling's neighbours are the number of such pairs that an atom of its first site has, on average.", "With the same couplings, quantum spins S would have mean-field and Curie–Weiss temperatures (S + 1)/S times as large as these classical ones.", "For Cr, Mn, Fe and Ni, r²SCAN's couplings are about 1.2 to 2.2 times too strong (judging by Alaei et al., arXiv:2504.15764). Classical spins order too low, which partly hides that in the temperature.", "The remaining notes are on the crystal's structure and ground state.", "The crystal's structure is within 0.1 Å of space group C2/m.", "Without a U, the gap in r²SCAN+rVV10 of a compound with moments on an open d shell can be several times too narrow.", "r²SCAN+rVV10 can choose the wrong magnetic order, or give one to a crystal that really has none."], "caution": "Some of these results are doubtful; see the notes after them.", "values": {"neel_temperature_K": 48, "mean_field_temperature_K": 165, "curie_weiss_temperature_K": 91, "model_keeps_the_order": true, "magnon_bandwidth_meV": 47, "fastest_magnon_speed_km_per_s": 3.9, "mean_spins_with_what_they_induce_μB": {"Mn": 3.0}, "chief_couplings": [{"pair": "Mn–Mn", "distance_Å": 3.3, "neighbours": 1, "spins": "opposed", "J_meV": 4.2}, {"pair": "Mn–Mn", "distance_Å": 3.3, "neighbours": 1, "spins": "opposed", "J_meV": 3.5}, {"pair": "Mn–Mn", "distance_Å": 3.36, "neighbours": 2, "spins": "parallel", "J_meV": 9.5}, {"pair": "Mn–Mn", "distance_Å": 3.38, "neighbours": 1, "spins": "parallel", "J_meV": 11.2}, {"pair": "Mn–Mn", "distance_Å": 3.38, "neighbours": 1, "spins": "parallel", "J_meV": 10.9}, {"pair": "Mn–Mn", "distance_Å": 5.77, "neighbours": 1, "spins": "opposed", "J_meV": 0.6}, {"pair": "Mn–Mn", "distance_Å": 5.77, "neighbours": 1, "spins": "opposed", "J_meV": 0.26}, {"pair": "Mn–Mn", "distance_Å": 5.77, "neighbours": 2, "spins": "opposed", "J_meV": 0.04}, {"pair": "Mn–Mn", "distance_Å": 5.83, "neighbours": 1, "spins": "parallel", "J_meV": 0.8}, {"pair": "Mn–Mn", "distance_Å": 5.83, "neighbours": 1, "spins": "parallel", "J_meV": 0.35}, {"pair": "Mn–Mn", "distance_Å": 6.67, "neighbours": 2, "spins": "opposed", "J_meV": -4.6}, {"pair": "Mn–Mn", "distance_Å": 6.67, "neighbours": 2, "spins": "opposed", "J_meV": -4.5}, {"pair": "Mn–Mn", "distance_Å": 6.72, "neighbours": 2, "spins": "parallel", "J_meV": -4.6}]}, "structure": {"cell": {"a": 3.358, "b": 5.767, "c": 9.61, "alpha": 88.12, "beta": 85.89, "gamma": 89.88}, "sites": [["Mn", "2i", 0.25, 0.246, 0.0006], ["N", "2i", 0.1961, 0.2359, 0.4501], ["N", "2i", 0.3038, 0.2654, 0.5528], ["S", "2i", 0.2226, 0.5771, 0.135], ["S", "2i", 0.2782, 0.9231, 0.8601]], "relaxed_in": "r²SCAN+rVV10", "starting_structure": "a calculated one from the Alexandria database"}, "ground_state": {"method": "r²SCAN+rVV10", "program": "dft", "energy_above_hull_meV_per_atom": 17, "magnetic_order": "antiferromagnetic"}, "notes_on_the_results": {"notes": ["They are fitted to E = −Σ J e·e over pairs of unit vectors, so a positive J favours parallel spins. There are 14 couplings, out to 9.6 Å, which take in those of longer bonds. Of the couplings, 1 is too small to tell from none, and taken as none. The fit misses the energies by 0.02 meV per spin, where those energies span 45 meV per spin.", "All of one atom's couplings add up to: Mn +42.6 meV. In such a sum each counts as positive where it favours this order. In the model, parallel spins lie 9.6 meV per spin above this order, with the structure held.", "In the model this order is stable against every small turn, so no spiral, canting or other order lies lower.", "In one direction its order has next to no stiffness, since its layers or chains are hardly coupled or since couplings cancel, and a lone layer or chain of such spins never quite orders. So the Monte Carlo's figure is only an estimate: the temperature at which the order spreads across the finite sample that was simulated, or across one of its layers. Whether and where the real crystal orders would depend on its anisotropy and on quantum fluctuations, which are left out.", "The magnons are from linear spin-wave theory without anisotropy. The long waves' speed in the slowest direction couldn't be settled.", "The remaining notes are on the crystal's structure and ground state.", "The crystal's relaxation began in space group C2/m with 5 atoms in the primitive cell, and didn't keep that symmetry.", "A non-collinear magnetic order, of which none was calculated, is likely to be lower."]}, "run_times": {"this_property": ["r²SCAN+rVV10 single point, 23 runs (spin-polarised): from 13 s (20 atoms, 176 k-points) to 10 min (60 atoms, 64 k-points) on 16 vCPUs (Intel Xeon), summing to 1.8 h.", "UppASD, classical Heisenberg Monte Carlo temperature scan with the model's ground state and spin waves (4 spins and 36 couplings per cell, supercells of some thousands of spins): 69 s on 16 vCPUs (Intel Xeon).", "Together these used 29 vCPU-hours."]}}